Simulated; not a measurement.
{"property": "hyperfine couplings of a paramagnetic defect, as ESR and ENDOR would see them", "host": "crystalline InGaZnO₄, with Ga and Zn ordered in rows", "formula": "InGaZnO4", "defect": "Ag on a site of Ga", "symbol": "Ag_Ga", "charge": 1, "spin_S": "1/2", "method": "Every coupling is calculated by DFT, and not measured, in the plane-wave PAW program VASP 6.6.1 (a patched build), with the tensors as in Szász, Hornos, Marsman and Gali (Phys. Rev. B 88, 075202). Each is under its method's name: the screened hybrid HSE06; DD-PBE0, an unscreened hybrid with a share of 1/ε∞ = 0.247 of exact exchange (with ε∞ from r²SCAN in our DFT code); the meta-GGA r²SCAN; or the GGA PBEsol. With less exact exchange a trapped carrier tends to spread further. The cell has 168 sites, on r²SCAN's lattice from our DFT code, with the Γ point alone, a cutoff of 405 eV and the PAW files Ag_sv_GW, Ga_d_GW, In_d, O and Zn_GW. The starting structure and the spin came from an earlier search over sites, shapes and spins, in r²SCAN and HSE06 in our DFT code. HSE06 relaxed it at that spin, aiming at forces under 0.05 eV/Å. Each method was then made self-consistent at that one structure and spin, from HSE06's orbitals. The contact term includes VASP's perturbative term for the core's polarisation at Ag and O, which VASP finds with a GGA's potential in every method. It leaves out the frozen core's polarisation at Ga, In and Zn. The calculation is scalar-relativistic, with no spin–orbit coupling, and so has no g shift and no orbital term. It has no vibrations either. Nuclear spins, moments and abundances are from EasySpin's table, after Stone (IAEA INDC(NDS)-0658 and 0650). For Zn the quadrupole moment is from Stone's later table (INDC(NDS)-0833).", "lab_check": "For transition-metal guests' own nuclei, the method missed its check against 28 measured couplings: HSE06's median error in a coupling's size was 39%, with 8 within 30%. DD-PBE0's was 39%, r²SCAN's 51% and PBEsol's 48%. Even the 16 d³ and d⁵ ions of V to Fe, which have little orbital moment, were all too small in size in HSE06, by 30 to 57%. The 5 d⁷ and d⁸ ions of Co, Ni and Cu, whose orbital term is left out, were all too large, by 15 to 216%. For nuclei other than transition-metal guests' own, the method passed its check against 73 measured couplings of 45 centres: HSE06's median error in a coupling's size was 7%, with 65 within 30%. DD-PBE0's was 7%, r²SCAN's 10% and PBEsol's 19%. HSE06's median error in 16 measured quadrupole couplings' sizes was 8%, and 58 of 71 centres had the point group of their source's model. Signs weren't checked, and many of the measured values were read from abstracts or from others' tables. Another 8 measured centres have no finished calculation.", "known_error": "In tests in HSE06 on a few centres, the largest coupling of the atom with the most spin changed by up to 7% in a cell twice as large (5 centres, in SiC, AlN, Si₃N₄ and HfO₂), by up to 3% with a higher cutoff and finer grids (9 centres), and by under 1% when relaxed further (10). In the first two of those tests, weaker couplings changed by up to 11% and 6%. All of those were at the Γ point. For five more centres in smaller cells of InGaZnO₄, In₂O₃ and ZnO, three of them at a mean-value point, the higher cutoff and finer grids changed none by over 4%. In narrower gaps the spin reaches further, and the errors are larger: for Se⁺ in Si, in PBEsol, 512 sites on a mesh changed the nearest Si's coupling by about 20%, and a weaker one by over a factor of two. Each PAW file was tested on a few small radicals or free ions, against all-electron X2C in PySCF in the same functional, with the coupling's operator by our own code. Each isotope below has VASP's error in a for the worst test with s-like spin, and for the worst with pure p or d spin, whose a comes from polarisation alone, where there was such a test. Those errors are percentages of the all-electron HSE06 value, and a positive one lies on the side away from zero. With p or d spin, much of r²SCAN's and PBEsol's difference from HSE06 in a is this error in the core's treatment, so b and the atoms' spins compare the functionals more fairly. The field gradients weren't tested in that way. Quadrupole couplings of B, Zn, Ga, Ge and In may be somewhat off. Searching 47 defects again, with three times the random moves, found a state that was over 0.1 eV lower at 5 of their 154 stable charges (3%), all in oxides.", "definitions": "Couplings are for H = S·A·I, with the state's whole spin S, and include the sign of the isotope's magnetic moment. The isotropic part a is the contact term. The axial part b is half of the dipolar principal value of largest size, so an axial tensor has a + 2b along its axis and a − b across it. At g = 2, 28.0 MHz splits a line by 1 mT. Vzz is the electric field gradient's principal value of largest size, and η is |Vxx − Vyy|/|Vzz|. In the methods other than HSE06, b and Vzz are from the principal values whose axes lie nearest to HSE06's. An atom's spin is the net spin, in electrons, of all the space that is nearer to it than to any other atom, so a vacancy's is shared among its neighbours. The parts by angular momentum are those within its PAW sphere, which misses much of a diffuse orbital and can take in some of a neighbour's. Places are in Å from the defect's middle. They and the axes are in the Cartesian frame of the primitive cell below. A small v is a vacancy.", "notes": ["Spin lies in the d shell of Ag. Except in high-spin d⁵ and octahedral d³, the missing orbital term can change its couplings by up to a factor of three, or even their sign."], "structure_in_HSE06": {"in_words": "One Ag lies on a 5-fold site of Ga, with 5 O at 1.97 to 2.25 Å.", "atoms_as_element_x_y_z_spin": ["Ag 0.00 0.00 0.00 0.13", "O 0.10 0.06 1.97 0.00", "O 0.32 -1.96 -0.17 0.06", "O -1.53 1.27 -0.18 0.06", "O 0.17 0.10 -2.02 0.01", "O 1.93 1.12 -0.29 0.63"]}, "spin_on_all_atoms_by_element": {"HSE06": {"Ag": 0.13, "Ga": -0.01, "In": 0.0, "O": 0.85, "Zn": 0.03}, "DD-PBE0": {"Ag": 0.13, "Ga": -0.01, "In": 0.0, "O": 0.85, "Zn": 0.03}, "r²SCAN": {"Ag": 0.15, "Ga": -0.01, "In": 0.0, "O": 0.8, "Zn": 0.06}, "PBEsol": {"Ag": 0.13, "Ga": -0.01, "In": 0.0, "O": 0.79, "Zn": 0.09}}, "isotopes": {"¹⁰⁷Ag": {"I": "1/2", "γ/2π_MHz/T": -1.731, "natural_abundance_percent": 51.839, "tests_on_radicals": {"with pure d spin": {"all_electron_a_in_HSE06_MHz": 108, "VASP's_error_percent": {"HSE06": 2}}, "with s-like spin": {"all_electron_a_in_HSE06_MHz": -1759, "VASP's_error_percent": {"HSE06": 1, "r²SCAN": 1, "PBEsol": 0}}, "VASP's_error_in_b_in_HSE06_percent": 1}}, "¹⁷O": {"I": "5/2", "γ/2π_MHz/T": -5.774, "Q_barn": -0.0256, "natural_abundance_percent": 0.038, "tests_on_radicals": {"with s-like spin": {"all_electron_a_in_HSE06_MHz": -275, "VASP's_error_percent": {"HSE06": 3, "r²SCAN": 15, "PBEsol": 6}}, "with pure p spin": {"all_electron_a_in_HSE06_MHz": -58.8, "VASP's_error_percent": {"HSE06": 5, "r²SCAN": 69, "PBEsol": 19}}, "VASP's_error_in_b_in_HSE06_percent": 2}}, "⁶⁹Ga": {"I": "3/2", "γ/2π_MHz/T": 10.248, "Q_barn": 0.171, "natural_abundance_percent": 60.108, "tests_on_radicals": {"with s-like spin": {"all_electron_a_in_HSE06_MHz": 1783, "VASP's_error_percent": {"HSE06": -1, "r²SCAN": -3, "PBEsol": 0}}, "with pure p spin": {"all_electron_a_in_HSE06_MHz": -310, "VASP's_error_percent": {"HSE06": 22, "r²SCAN": 31, "PBEsol": 5}}, "VASP's_error_in_b_in_HSE06_percent": -2}}, "⁶⁷Zn": {"I": "5/2", "γ/2π_MHz/T": 2.669, "Q_barn": 0.122, "natural_abundance_percent": 4.1, "tests_on_radicals": {"with s-like spin": {"all_electron_a_in_HSE06_MHz": 577, "VASP's_error_percent": {"HSE06": -2, "r²SCAN": -1, "PBEsol": 0}}, "VASP's_error_in_b_in_HSE06_percent": 3}}, "¹¹⁵In": {"I": "9/2", "γ/2π_MHz/T": 9.386, "Q_barn": 0.77, "natural_abundance_percent": 95.71, "tests_on_radicals": {"with s-like spin": {"all_electron_a_in_HSE06_MHz": 3007, "VASP's_error_percent": {"HSE06": -3, "r²SCAN": 0, "PBEsol": 1}}, "with pure p spin": {"all_electron_a_in_HSE06_MHz": -489, "VASP's_error_percent": {"HSE06": -3, "r²SCAN": 2, "PBEsol": -2}}, "VASP's_error_in_b_in_HSE06_percent": 0}}}, "about_the_shells": "No symmetry was imposed on the runs. The approximate point group has those of the crystal's operations that keep the nearby atoms within 0.07 Å (0.2 Å in a flexible network, if its bonds match), and the main spins and their couplings within 15%, in HSE06 or on a mesh if one was run. Spins and tensors are averaged over it, since the supercell and its k-point often have less symmetry than the defect. Where they split like nuclei by more than that, the group found is too low. A shell is the nuclei of one element that lie about as far from the defect's middle and whose principal values match within about 5% of the largest, by symmetry or by chance. Its values are their mean, and its place, neighbours and axis are those of one of them. Only the defect's own atoms, those with the most spin and the most strongly coupled are given, and none that lies nearly as close to the defect's image in the next cell. The values are for one frozen structure, whose spin can be gathered on fewer atoms than ESR finds. A real centre that hops or tunnels between like distortions shows their average, and one on another of the host's sites may differ.", "approximate_point_group": "Cs", "shells": [{"nucleus": "¹⁰⁷Ag", "count": 1, "role": "the defect's own", "place_Å": "0.00 0.00 0.00", "from_the_nearest_atom_with_the_most_spin_Å": 2.25, "neighbours": "5 O at 1.97 to 2.25 Å", "spin_on_each_atom": {"HSE06": 0.132, "DD-PBE0": 0.132, "r²SCAN": 0.152, "PBEsol": 0.134}, "spin_in_its_sphere_in_HSE06": {"s": -0.004, "p": 0.003, "d": 0.13, "f": 0.001}, "isotropic_a_MHz": {"HSE06": 54.1, "DD-PBE0": 54.2, "r²SCAN": 31.4, "PBEsol": 12.0}, "core's_part_of_a_in_HSE06_MHz": 5.86, "axial_b_MHz": {"HSE06": -12.0, "DD-PBE0": -12.0, "r²SCAN": -10.7, "PBEsol": -9.36}, "principal_values_in_HSE06_MHz": [76.7, 55.5, 30.1]}, {"nucleus": "¹⁷O", "count": 1, "role": "the one with the most spin in HSE06", "place_Å": "1.93 1.12 -0.29", "neighbours": "2 Zn at 1.99 to 2.00 Å, 1 Ga at 2.14 Å and 1 Ag at 2.25 Å", "spin_on_each_atom": {"HSE06": 0.627, "DD-PBE0": 0.629, "r²SCAN": 0.484, "PBEsol": 0.354}, "spin_in_its_sphere_in_HSE06": {"s": 0.01, "p": 0.526}, "isotropic_a_MHz": {"HSE06": -45.4, "DD-PBE0": -44.1, "r²SCAN": -69.4, "PBEsol": -19.2}, "core's_part_of_a_in_HSE06_MHz": 84.3, "axial_b_MHz": {"HSE06": -97.7, "DD-PBE0": -98.1, "r²SCAN": -76.5, "PBEsol": -53.8}, "principal_values_in_HSE06_MHz": [-241, 52.4, 52.2], "axis_of_b_in_HSE06": "0.82 0.47 -0.33", "quadrupole_coupling_eQVzz/h_MHz": {"HSE06": -12.1, "DD-PBE0": -12.2, "r²SCAN": -9.24, "PBEsol": -6.59}, "η_in_HSE06": 0.08}, {"nucleus": "⁶⁹Ga", "count": 1, "place_Å": "1.82 1.05 -2.43", "from_the_nearest_atom_with_the_most_spin_Å": 2.14, "neighbours": "5 O at 1.89 to 2.14 Å", "spin_on_each_atom": {"HSE06": -0.006, "DD-PBE0": -0.006, "r²SCAN": -0.006, "PBEsol": -0.004}, "spin_in_its_sphere_in_HSE06": {"s": -0.003, "p": -0.004}, "isotropic_a_MHz": {"HSE06": -45.8, "DD-PBE0": -45.5, "r²SCAN": -42.0, "PBEsol": -36.3}, "axial_b_MHz": {"HSE06": -0.39, "DD-PBE0": -0.38, "r²SCAN": -0.61, "PBEsol": -0.39}, "principal_values_in_HSE06_MHz": [-46.6, -45.8, -45.1], "quadrupole_coupling_eQVzz/h_MHz": {"HSE06": 15.1, "DD-PBE0": 15.2, "r²SCAN": 15.4, "PBEsol": 16.3}, "η_in_HSE06": 0.3}, {"nucleus": "¹⁷O", "count": 2, "place_Å": "0.32 -1.96 -0.17", "from_the_nearest_atom_with_the_most_spin_Å": 3.48, "neighbours": "1 Ga at 1.86 Å, 1 Ag at 2.00 Å and 1 Zn at 2.02 Å", "spin_on_each_atom": {"HSE06": 0.055, "DD-PBE0": 0.055, "r²SCAN": 0.058, "PBEsol": 0.053}, "spin_in_its_sphere_in_HSE06": {"s": 0.001, "p": 0.048}, "isotropic_a_MHz": {"HSE06": -2.95, "DD-PBE0": -2.82, "r²SCAN": -7.39, "PBEsol": -2.06}, "core's_part_of_a_in_HSE06_MHz": 7.92, "axial_b_MHz": {"HSE06": -10.5, "DD-PBE0": -10.5, "r²SCAN": -11.1, "PBEsol": -9.22}, "principal_values_in_HSE06_MHz": [-24.0, 8.66, 6.51], "axis_of_b_in_HSE06": "0.56 0.82 0.03", "quadrupole_coupling_eQVzz/h_MHz": {"HSE06": 6.92, "DD-PBE0": 6.92, "r²SCAN": 6.53, "PBEsol": 6.08}, "η_in_HSE06": 0.91}, {"nucleus": "⁶⁷Zn", "count": 2, "place_Å": "1.84 3.06 0.16", "from_the_nearest_atom_with_the_most_spin_Å": 1.99, "neighbours": "4 O at 1.95 to 1.99 Å", "spin_on_each_atom": {"HSE06": 0.011, "DD-PBE0": 0.011, "r²SCAN": 0.02, "PBEsol": 0.023}, "spin_in_its_sphere_in_HSE06": {"s": -0.003, "p": -0.003, "d": 0.017}, "isotropic_a_MHz": {"HSE06": -14.1, "DD-PBE0": -13.9, "r²SCAN": -14.8, "PBEsol": -10.3}, "axial_b_MHz": {"HSE06": 2.16, "DD-PBE0": 2.17, "r²SCAN": 3.05, "PBEsol": 2.65}, "principal_values_in_HSE06_MHz": [-17.6, -14.9, -9.74], "axis_of_b_in_HSE06": "-0.49 0.83 0.26", "quadrupole_coupling_eQVzz/h_MHz": {"HSE06": 8.85, "DD-PBE0": 8.91, "r²SCAN": 7.97, "PBEsol": 6.18}, "η_in_HSE06": 0.88}, {"nucleus": "¹⁷O", "count": 2, "place_Å": "1.77 2.93 -2.19", "from_the_nearest_atom_with_the_most_spin_Å": 2.62, "neighbours": "2 Ga at 1.89 to 1.91 Å and 1 Zn at 2.02 Å", "spin_on_each_atom": {"HSE06": 0.029, "DD-PBE0": 0.029, "r²SCAN": 0.037, "PBEsol": 0.044}, "spin_in_its_sphere_in_HSE06": {"s": 0.001, "p": 0.027}, "isotropic_a_MHz": {"HSE06": -3.35, "DD-PBE0": -3.36, "r²SCAN": -3.9, "PBEsol": -1.81}, "core's_part_of_a_in_HSE06_MHz": 4.46, "axial_b_MHz": {"HSE06": -5.66, "DD-PBE0": -5.64, "r²SCAN": -6.6, "PBEsol": -7.21}, "principal_values_in_HSE06_MHz": [-14.7, 2.45, 2.18], "axis_of_b_in_HSE06": "0.18 -0.49 0.85", "quadrupole_coupling_eQVzz/h_MHz": {"HSE06": 4.8, "DD-PBE0": 4.81, "r²SCAN": 4.5, "PBEsol": 4.25}, "η_in_HSE06": 0.58}, {"nucleus": "¹⁷O", "count": 1, "place_Å": "0.10 0.06 1.97", "from_the_nearest_atom_with_the_most_spin_Å": 3.09, "neighbours": "1 Ag at 1.97 Å and 3 In at 2.23 to 2.37 Å", "spin_on_each_atom": {"HSE06": 0.003, "DD-PBE0": 0.003, "r²SCAN": 0.01, "PBEsol": 0.015}, "spin_in_its_sphere_in_HSE06": {"p": 0.005}, "isotropic_a_MHz": {"HSE06": -3.37, "DD-PBE0": -3.38, "r²SCAN": -3.9, "PBEsol": -2.1}, "core's_part_of_a_in_HSE06_MHz": 0.84, "axial_b_MHz": {"HSE06": -5.28, "DD-PBE0": -5.26, "r²SCAN": -4.98, "PBEsol": -3.9}, "principal_values_in_HSE06_MHz": [-13.9, 5.76, -1.94], "axis_of_b_in_HSE06": "0.72 0.42 -0.55", "quadrupole_coupling_eQVzz/h_MHz": {"HSE06": -8.04, "DD-PBE0": -8.01, "r²SCAN": -7.5, "PBEsol": -7.14}, "η_in_HSE06": 0.02}, {"nucleus": "¹¹⁵In", "count": 2, "place_Å": "0.18 -1.83 3.15", "from_the_nearest_atom_with_the_most_spin_Å": 4.86, "neighbours": "6 O at 2.13 to 2.23 Å", "spin_on_each_atom": {"HSE06": 0.0, "DD-PBE0": 0.0, "r²SCAN": 0.0, "PBEsol": 0.0}, "isotropic_a_MHz": {"HSE06": -3.62, "DD-PBE0": -3.5, "r²SCAN": -5.64, "PBEsol": -5.77}, "axial_b_MHz": {"HSE06": 0.29, "DD-PBE0": 0.29, "r²SCAN": 0.3, "PBEsol": 0.3}, "principal_values_in_HSE06_MHz": [-3.97, -3.84, -3.04], "axis_of_b_in_HSE06": "0.11 0.78 -0.61", "quadrupole_coupling_eQVzz/h_MHz": {"HSE06": 158, "DD-PBE0": 158, "r²SCAN": 149, "PBEsol": 151}, "η_in_HSE06": 0.95}], "agreement_between_methods": {"about": "Each is against HSE06. The overlap is 1 − Σ|s − s′|/Σ(|s| + |s′|) over all atoms, and is 1 where their spins are the same. The counts and the mean are over the shells above that have a principal value of 5 MHz or more in HSE06, and the mean is of the changes' sizes, in the principal value whose axis lies nearest to that of HSE06's largest. DD-PBE0 has nearly HSE06's share of exact exchange in this host, so their agreement is little test.", "DD-PBE0": {"overlap_of_the_atoms'_spins": 1.0, "shells_with_the_same_sign_of_a": "7 of 7", "same_strongest_shell": true, "mean_change_in_the_largest_principal_value_percent": 0}, "r²SCAN": {"overlap_of_the_atoms'_spins": 0.86, "shells_with_the_same_sign_of_a": "7 of 7", "same_strongest_shell": true, "mean_change_in_the_largest_principal_value_percent": 14}, "PBEsol": {"overlap_of_the_atoms'_spins": 0.73, "shells_with_the_same_sign_of_a": "7 of 7", "same_strongest_shell": true, "mean_change_in_the_largest_principal_value_percent": 31}}, "host_crystal": {"space_group": "P2/m", "primitive_cell_Å": ["6.6346 0.0248 0.0275", "-1.6479 2.8543 0.0000", "1.6985 0.9806 8.6074"], "supercell_matrix": [[-2, -3, 1], [0, 3, -1], [-1, -3, -1]], "nearest_image_Å": 13.2}, "run_times": ["a rough start in PBEsol or PBEsol+U, an HSE06 relaxation, and the couplings in HSE06 and then in the three other methods, in VASP (168 atoms): 7,910 s on 32 vCPUs (AMD EPYC)."]}